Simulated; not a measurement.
{"formula": "SrZnSi", "space_group": "C2/m", "property": "Bader charges", "method": {"name": "r²SCAN, with Bader's analysis of the density", "program": "our DFT code", "known_error": "In our tests on over 100 crystals, our DFT code's and VASP's mean charges of an element differed by 0.01 e in the median, and by about 0.3 e at most, in perchlorates, where our DFT code's match a calculation with all the electrons."}, "notes": ["A Bader charge is not an oxidation state: in a salt it's usually smaller, and in an alloy it also counts how the atoms share the space.", "Our own script averages the atoms' charges, and gives any maximum of the density on a bond between two like atoms of a non-metal or metalloid to those atoms.", "Electrons between the atoms, as in an electride, count as an atom's unless the density has a maximum there."], "caution": "The crystal's structure or ground state is in some doubt; see the notes after the results.", "structure": {"cell": {"a": 10.852, "b": 4.568, "c": 7.611, "beta": 135.62}, "sites": [["Sr", "4i", 0.0486, 0, 0.2955], ["Zn", "4i", 0.3327, 0, 0.9059], ["Si", "4i", 0.3479, 0, 0.2891]], "relaxed_in": "r²SCAN", "starting_structure": "a guess, made by putting other elements into a known structure and scaling its cell"}, "values": {"mean_charges_e": {"Sr": 1.31, "Zn": -0.29, "Si": -1.01}, "mean_basin_volumes_Å3": {"Sr": 19.0, "Zn": 20.7, "Si": 26.3}}, "ground_state": {"method": "r²SCAN", "program": "our DFT code", "energy_above_hull_meV_per_atom": 134, "magnetic_order": "none"}, "notes_on_the_results": {"notes": ["The remaining notes are on the crystal's structure and ground state.", "The crystal lies 134 meV per atom above another structure of this formula, one from the Materials Project in space group P6_3/mmc."]}, "run_times": {"this_property": ["Our DFT code, r²SCAN single point with Bader charges (6 atoms, 768 k-points): 55 s on 4 vCPUs (Intel Xeon)."]}}